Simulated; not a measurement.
{"formula": "Zn2(AsO4)(OH)", "space_group": "Pnnm", "property": "spin–orbit splittings at the band edges", "method": {"name": "r²SCAN with spin–orbit coupling", "program": "dft", "known_error": "In our tests on 11 semiconductors with no atom heavier than tellurium, r²SCAN's split-off energies were typically 5% under the measured ones (in Carrier and Wei, arXiv:cond-mat/0403409), while its gaps are usually too narrow, and its spin splittings have had only one test against measurement (Sakano et al., arXiv:1205.3005)."}, "notes": ["The bands, and so the gap, were made self-consistent with spin–orbit coupling, with no atom moved.", "The crystal has an inversion, which with time reversal keeps every level twofold, so no band's spins are split.", "Coordinates of k are in the reciprocal axes of the conventional cell.", "The remaining notes are on the crystal's structure and ground state.", "The gap in r²SCAN is typically 20 to 30% too narrow, by our tests."], "structure": {"cell": {"a": 8.304, "b": 8.513, "c": 6.056}, "sites": [["Zn", "4e", 0, 0, 0.248], ["Zn", "4g", 0.1356, 0.3654, 0], ["H", "4g", 0.2147, 0.0853, 0], ["As", "4g", 0.2494, 0.7453, 0], ["O", "4g", 0.1047, 0.6059, 0], ["O", "4g", 0.1072, 0.1288, 0], ["O", "4g", 0.4268, 0.6462, 0], ["O", "8h", 0.229, 0.8636, 0.2236]], "relaxed_in": "r²SCAN", "starting_structure": "a measured one from the Crystallography Open Database"}, "values": {"r²SCAN_gap_without_the_coupling_eV": 2.8, "r²SCAN_gap_with_the_coupling_eV": 2.8, "valence_top_at": "zone-boundary point k = (0, 0.5, 0.5)", "conduction_bottom_at": "Γ", "valence_spin_splitting_meV": 0, "valence_spin_splitting_coefficient_α_eV_Å": 0, "conduction_spin_splitting_meV": 0, "conduction_spin_splitting_coefficient_α_eV_Å": 0}, "ground_state": {"method": "r²SCAN", "program": "dft", "energy_above_hull_meV_per_atom": 0, "magnetic_order": "none"}, "notes_on_the_results": {"notes": ["Without the coupling, neither edge is a threefold level that lies clear of the other bands, so no split-off energy is given."]}, "run_times": {"this_property": ["r²SCAN+SOC single point with band energies (36 atoms, 24 k-points, with a search for the band edges over many further k-points): 33 s on 16 vCPUs (AMD EPYC)."]}}